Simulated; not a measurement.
{"formula": "Al2O3", "space_group": "Pbca", "property": "orbital make-up of the electronic states", "method": {"name": "r²SCAN, with Löwdin's projections of the states", "program": "our DFT code", "known_error": "In our tests on 61 crystals, our DFT code and VASP agreed within 0.05 eV on a centre and 1 point on a share nine times in ten, but another choice of orbitals often changes a share by 10 to 60% of itself, and typically moves a centre by 0.1 eV, or by 0.3 for an early metal's d and 0.7 for a metal's p."}, "notes": ["Our DFT code projects the states on free atoms' orbitals, made orthogonal by Löwdin's method, and our own script averages over energy, so counts and shares are approximate.", "A shell's centre is the mean energy of the middle 80% of its filled states, over all its element's atoms, and its marks are the means around their 10% and 90% points. Its count includes its share of the bonds, so a formally empty shell has one too.", "What a shell has below the lowest energy that is counted, as in the 2s bands of N, O and F, is left out, so its count can be short.", "Energies are from the valence-band top, and states are counted down to −12 eV. A shell may have gaps between its marks, so its centre is a mean and needn't be a level. Weight in a distant band can pull a mark far out, and the centre too.", "The shares of the highest filled and the lowest empty state are means over any states that are degenerate with them. Those within 0.3 eV can differ, since a flatter band nearby can outweigh that state.", "The remaining notes are on the crystal's structure and ground state.", "The gap in r²SCAN is typically 20 to 30% too narrow, by our tests."], "caution": "Some of these results are doubtful; see the notes after them.", "values": {"filled_shells": {"Al 3p": {"electrons_per_atom": 0.7, "centre_eV": -3.81, "lower_mark_eV": -5.9, "upper_mark_eV": -1.4}, "O 2p": {"electrons_per_atom": 5.2, "centre_eV": -2.6, "lower_mark_eV": -5.7, "upper_mark_eV": -0.6}}, "shares_within_0.3_eV_of_the_valence_band_top_percent": {"O 2p": 96, "Al 3p": 2, "the rest": 2}, "shares_within_0.3_eV_of_the_conduction_band_bottom_percent": {"Al 3p": 7, "O 2p": 3, "the rest": 91}, "shares_of_the_highest_filled_state_percent": {"O 2p": 97, "Al 3p": 2, "the rest": 1}, "shares_of_the_lowest_empty_state_percent": {"Al 3p": 2, "O 2p": 1, "the rest": 97}}, "structure": {"cell": {"a": 4.782, "b": 5.042, "c": 13.955}, "sites": [["Al", "8c", 0.0003, 0.1834, 0.0731], ["Al", "8c", 0.0024, 0.2455, 0.3216], ["O", "8c", 0.1433, 0.1165, 0.2033], ["O", "8c", 0.1532, 0.6649, 0.5498], ["O", "8c", 0.1976, 0.5385, 0.8766]], "relaxed_in": "r²SCAN", "starting_structure": "a calculated one from the Materials Project"}, "ground_state": {"method": "r²SCAN", "program": "our DFT code", "energy_above_hull_meV_per_atom": 52, "magnetic_order": "none"}, "notes_on_the_results": {"notes": ["The rest of the states lies in shells that aren't named, such as most elements' outer s, or in no orbital, as between the atoms. At the conduction-band bottom it is so large that the named shells are a poor description.", "The remaining notes are on the crystal's structure and ground state.", "The crystal lies 52 meV per atom above another structure of this formula, a measured one (COD 2300448) in space group R-3c."]}, "run_times": {"this_property": ["Our DFT code, r²SCAN single point with density of states (40 atoms, 90 k-points, 528-point k-mesh for the density of states): 37 s on 16 vCPUs (AMD EPYC)."]}}